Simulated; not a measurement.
{"formula": "Cs2BaI4", "space_group": "C2/m", "property": "electric field gradients and quadrupole couplings", "method": {"name": "r²SCAN+rVV10", "program": "dft", "known_error": "In our tests on 74 crystals, 83 quadrupole couplings of various elements lay typically 10% from the measured ones, and within 25% four times in five, though small ones can be far off."}, "notes": ["The gradients are for atoms at rest. Vzz is the tensor's principal value of largest size. A coupling is the size of eQVzz/h, for the isotope's tabulated quadrupole moment Q (Stone, IAEA, INDC(NDS)-0833, 2021). A site's number counts its element's sites in the structure's order.", "Spin–orbit coupling is left out, which can move the gradients at and beside I. In our tests it moved some heavy elements' by next to nothing, and Bi's in Bi₂Se₃ by over half.", "The remaining notes are on the crystal's structure and ground state.", "The gap of a halide in r²SCAN+rVV10 is typically 25 to 35% too narrow, by our tests.", "With spin–orbit coupling a gap in r²SCAN+rVV10 is usually too narrow, so it needn't be nearer the real one than the gap without."], "values": {"sites": {"Cs": {"Vzz_1e21_V_per_m2": 2.55, "asymmetry": 0.16, "isotope": "133Cs", "quadrupole_coupling_size_MHz": 0.212, "highest_NQR_line_MHz": 0.045}, "Ba": {"Vzz_1e21_V_per_m2": 4.92, "asymmetry": 0.11, "isotope": "137Ba", "quadrupole_coupling_size_MHz": 28.1, "highest_NQR_line_MHz": 14.1}, "I1": {"Vzz_1e21_V_per_m2": 3.83, "asymmetry": 0.45, "Vzz_axis": "at 33° to its shortest bond (to Ba)", "isotope": "127I", "quadrupole_coupling_size_MHz": 63.6, "highest_NQR_line_MHz": 18.4}, "I2": {"Vzz_1e21_V_per_m2": -7.27, "asymmetry": 0.26, "Vzz_axis": "at 69° to its shortest bond (to Ba)", "isotope": "127I", "quadrupole_coupling_size_MHz": 121, "highest_NQR_line_MHz": 35.8}}}, "structure": {"cell": {"a": 14.627, "b": 5.153, "c": 10.377, "beta": 115.28}, "sites": [["Cs", "4i", 0.3488, 0, 0.3321], ["Ba", "2a", 0, 0, 0], ["I", "4i", 0.0711, 0, 0.3581], ["I", "4i", 0.3313, 0, 0.9329]], "relaxed_in": "r²SCAN+rVV10", "starting_structure": "a calculated one from the Alexandria database"}, "ground_state": {"method": "r²SCAN+rVV10", "program": "dft", "energy_above_hull_meV_per_atom": 49, "magnetic_order": "none"}, "notes_on_the_results": {"notes": ["By Löwdin's projections, I1's p orbital along the axis of Vzz holds 1.79 electrons, and the two across it 1.81 each on average; I2's p orbital along the axis of Vzz holds 1.83 electrons, and the two across it 1.77 each on average. These counts move charge from anions to cations, so they compare only between sites with like neighbours, and to about 0.03 electron. In our tests an imbalance of under 0.2 electron followed the gradient poorly."]}, "run_times": {"this_property": ["r²SCAN+rVV10 single point with electric field gradients (7 atoms, 108 k-points): 36 s on 4 vCPUs (Intel Xeon).", "r²SCAN+rVV10 single point (7 atoms, 108 k-points): 31 s on 4 vCPUs (Intel Xeon).", "Together these used 4.5 vCPU-minutes."]}}